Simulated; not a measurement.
{"formula": "CeAl2", "space_group": "Fd-3m", "property": "the elastic constants, and the bulk, shear and Young's moduli", "method": {"name": "small strains, starting from the crystal as relaxed in r²SCAN+rVV10", "program": "our DFT code", "run_in": "r²SCAN+rVV10", "as_run": ["Our DFT code strained the relaxed crystal, in r²SCAN+rVV10."], "in_general": "The cell is strained slightly along each independent direction, its atoms are relaxed, and the elastic constants are read from the stresses, in the ground state's own method and magnetic order. The moduli are Hill's means for a dense polycrystal at 0 K. They say how a perfect crystal gives at first, and nothing of when it yields or breaks. Our DFT code, VASP or ABINIT gives the forces and stresses, and our own scripts fit the constants to them. Outside our DFT code they also relax the atoms, and they correct VASP's stress for its cutoff."}, "notes": ["Our DFT code strained the relaxed crystal, in r²SCAN+rVV10."], "caution": "Some of these results are doubtful; see the notes after them.", "values": {"bulk_modulus_in_GPa": null, "shear_modulus_in_GPa": null, "Young's_modulus_in_GPa": null}, "structure": {"origin_choice": 2, "cell": {"a": 7.96}, "sites": [["Ce", "8a", 0.125, 0.125, 0.125], ["Al", "16d", 0.5, 0.5, 0.5]], "relaxed_in": "r²SCAN+rVV10", "starting_structure": "a measured one from the Crystallography Open Database"}, "notes_on_the_results": {"notes": ["Stiffness: no reliable result. The energy jumps in a strained cell, as it does where the electrons end in another state, so the stresses give no reliable elastic constants.", "A linear fit to the stresses all the same gives, in GPa, C₁₁ = 128, C₁₂ = 37.3, C₄₄ = 44.5 (atoms relaxed under strains of about 2%, averaged over magnetic domains). Hill's mean of those gives a bulk modulus of 67.4 GPa and a shear modulus of 44.7 GPa. These numbers may be far off, and don't count as results."]}, "run_times": {"this_calculation": ["Our DFT code, r²SCAN+rVV10 relaxation in a fixed cell for the elastic constants, 7 runs (24 atoms, 648 k-points, spin-polarised): from 6.7 min (3 steps) to 98 min (4 steps) on 16 vCPUs, summing to 3.0 h.", "Our DFT code, r²SCAN+rVV10 relaxation in a fixed cell for the elastic constants, with its SCF unconverged (24 atoms, 648 k-points, spin-polarised): 16 min on 16 vCPUs (AMD EPYC).", "Together these used 53 vCPU-hours."]}}